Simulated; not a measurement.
{"formula": "Al2TiCl8", "space_group": "C2/c", "property": "electronic permittivity and Born charges", "method": {"name": "HSE06 perturbation theory, with the ions held, on the structure from r²SCAN+U+rVV10 (U = 1.4 eV on Ti), in its magnetic order", "program": "dft", "known_error": "In our tests of HSE06 on 15 magnetic insulators, beside four in which it gave no value or didn't finish, the electronic permittivity was typically 6% from the measured one, and no crystal's mean error was much over 10%, except in two compounds of Eu, whose values were 20 and 51% too high, but no tested crystal was made of layers or chains."}, "notes": ["The indices and the reflectance, at normal incidence, hold well below the gap and above the vibrations, and the polarisability is by Clausius and Mossotti's relation. A single permittivity is a mean over directions, and the single index and the reflectance follow from the mean electronic permittivity. The principal indices are listed lowest first, and the birefringence is their spread.", "Tensors have x along a and y in the plane of a and b, and a Born tensor is that of the atom at its site's listed position, with a row for each direction of the field. An element's sites are numbered in the structure's order.", "The structure's stability wasn't tested in HSE06.", "The remaining notes are on the crystal's structure and ground state.", "In our tests on five chlorides and bromides, the gap in r²SCAN with a U was up to 1.5 eV too narrow.", "r²SCAN+U+rVV10 can choose the wrong magnetic order, or give one to a crystal that really has none."], "values": {"electronic_permittivity": 2.71, "refractive_index": 1.64, "principal_refractive_indices": [1.61, 1.645, 1.679], "birefringence": 0.07, "reflectance_below_the_gap": 0.059, "electronic_polarisability_Å3_per_formula_unit": 24.4, "electronic_permittivity_tensor": [[2.68, 0, -0.11], [0, 2.7, 0], [-0.11, 0, 2.73]], "born_charges_e": [{"site": "Al", "mean": 2.43, "tensor": [[2.31, -0.03, -0.36], [-0.23, 2.46, -0.08], [-0.22, -0.38, 2.51]]}, {"site": "Ti", "mean": 1.87, "tensor": [[1.91, 0, -0.26], [0, 1.81, 0], [-0.39, 0, 1.87]]}, {"site": "Cl1", "mean": -0.8, "tensor": [[-0.66, 0.21, -0.08], [0.16, -0.68, -0.19], [-0.08, -0.28, -1.07]]}, {"site": "Cl2", "mean": -0.91, "tensor": [[-1.16, 0.33, 0.55], [0.34, -0.69, -0.17], [0.54, -0.13, -0.87]]}, {"site": "Cl3", "mean": -0.8, "tensor": [[-0.61, -0.33, 0.03], [-0.27, -0.86, 0.17], [0.02, 0.17, -0.92]]}, {"site": "Cl4", "mean": -0.85, "tensor": [[-0.83, 0.36, -0.02], [0.39, -1.13, 0.06], [-0.06, 0.14, -0.58]]}]}, "structure": {"cell": {"a": 17.004, "b": 7.495, "c": 11.8, "beta": 131.48}, "sites": [["Al", "8f", 0.0924, 0.2427, 0.0364], ["Ti", "4e", 0, 0.4875, 0.25], ["Cl", "8f", 0.0663, 0.2611, 0.6825], ["Cl", "8f", 0.0893, 0.2418, 0.2176], ["Cl", "8f", 0.1592, 0.4891, 0.0347], ["Cl", "8f", 0.1697, 0.0133, 0.0525]], "relaxed_in": "r²SCAN+U+rVV10 (U = 1.4 eV on Ti)", "starting_structure": "a measured one from the Crystallography Open Database"}, "ground_state": {"method": "r²SCAN+U+rVV10", "program": "dft", "energy_above_hull_meV_per_atom": 21, "magnetic_order": "antiferromagnetic"}, "run_times": {"this_property": ["HSE06 single point (22 atoms, 12 k-points, spin-polarised): 5.7 min on 16 vCPUs (AMD EPYC).", "HSE06 DFPT permittivity and Born charges with their ground state (22 atoms, 12 k-points, further k-points of its own for the field's response, spin-polarised): 6.9 min on 32 vCPUs (Intel Xeon).", "Together these used 5.2 vCPU-hours."]}}